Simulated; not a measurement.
{"formula": "Hf4Al2CN", "space_group": "P-3m1", "property": "plasma frequency and Fermi velocity", "method": {"name": "r²SCAN", "program": "The DFT code and BoltzTraP2 26.3.1", "known_error": "In our tests on 28 metals, its plasma frequencies missed the measured ones by 13% in the median and were mostly too high, most of all in the magnets Fe and FeSn, at 1.7 and 2.6 times the measured."}, "notes": ["BoltzTraP2 interpolated the bands from 423 irreducible k-points. The sums over the Fermi surface are at 300 K, without spin–orbit coupling. The plasma frequency is Drude's, unscreened. All electrons are taken to have one mean free path λ, which isn't calculated. Correlations that make electrons heavier are left out."], "structure": {"cell": {"a": 3.225, "c": 14.264}, "sites": [["Hf", "2d", "1/3", "2/3", 0.0889], ["Hf", "2d", "1/3", "2/3", 0.4119], ["Al", "2d", "1/3", "2/3", 0.7478], ["C", "1a", 0, 0, 0], ["N", "1b", 0, 0, 0.5]], "relaxed_in": "r²SCAN", "starting_structure": "a calculated one, made by putting other elements into a structure from the Materials Project or the Crystallography Open Database and relaxing it with the learned potential PET-OMat"}, "values": {"plasma_frequency_eV": 3.94, "rms_fermi_velocity_1e5_m_per_s": 5.15, "resistivity_times_mean_free_path_1e-16_ohm_m2": 17.2, "lowest_plasma_frequency_eV": 3.57, "highest_plasma_frequency_eV": 4.11, "resistivity_times_mean_free_path_along_best_axis_1e-16_ohm_m2": 17.2, "resistivity_times_mean_free_path_along_worst_axis_1e-16_ohm_m2": 17.3}, "ground_state": {"method": "r²SCAN", "program": "dft", "energy_above_hull_meV_per_atom": 56, "magnetic_order": "none"}, "notes_on_the_results": {"notes": ["The plasma frequency is 4.11 eV in the ab plane and 3.57 along c, with a root mean square of 3.94. On their own k-mesh, these sums have 0.36 states per eV and atom at the Fermi level.", "The resistivity times λ is 17.2 × 10⁻¹⁶ Ω m² in the ab plane and 17.3 along c, with a harmonic mean of 17.2."]}, "run_times": {"this_property": ["r²SCAN single point with band energies (8 atoms, 432 k-points, bands at 88 k-points): 18 s on 4 vCPUs (AMD EPYC).", "r²SCAN single point with band energies, 4 runs (8 atoms, 432 k-points): from 10 s (bands at 423 k-points) to 14 s (bands at 320 k-points) on 16 vCPUs (AMD EPYC), summing to 47 s.", "BoltzTraP2, band interpolation and Boltzmann transport, 3 runs (8 atoms, 6 bands): from 6 s (88 irreducible k-points) to 7 s (423 irreducible k-points) on 4 vCPUs (AMD EPYC), summing to 20 s.", "Together these used 15 vCPU-minutes."]}}